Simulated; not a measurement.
{"formula": "C14H20N2O2", "space_group": "P2_1", "property": "electric field gradients and quadrupole couplings", "method": {"name": "r²SCAN+rVV10", "program": "dft", "known_error": "In our tests on 74 crystals, 83 quadrupole couplings of various elements lay typically 10% from the measured ones, and within 25% four times in five, though small ones can be far off."}, "notes": ["The gradients are for atoms at rest. Vzz is the tensor's principal value of largest size. A coupling is the size of eQVzz/h, for the isotope's tabulated quadrupole moment Q (Stone, IAEA, INDC(NDS)-0833, 2021). A site's number counts its element's sites in the structure's order.", "Our tests had no ²H, and no ¹⁴N in a molecule. Where water or a CH₃, NH₃ or NH₄ group turns, a measured coupling is an average, and can be far smaller.", "The remaining notes are on the crystal's structure and ground state.", "In a crystal of molecules, the gap in r²SCAN+rVV10 was typically 35 to 45% narrower than by G₀W₀ in our tests."], "caution": "Some of these results are doubtful; see the notes after them.", "structure": {"cell": {"a": 5.859, "b": 6.744, "c": 15.233, "beta": 92.52}, "sites": [["C", "2a", 0.0154, 0, 0.3843], ["C", "2a", 0.0653, 0.4724, 0.5323], ["C", "2a", 0.1173, 0.5985, 0.6802], ["C", "2a", 0.1658, 0.4853, 0.0103], ["C", "2a", 0.2458, 0.5638, 0.2638], ["C", "2a", 0.2796, 0.5457, 0.5131], ["C", "2a", 0.2823, 0.7214, 0.1937], ["C", "2a", 0.333, 0.6707, 0.662], ["C", "2a", 0.3637, 0.1047, 0.674], ["C", "2a", 0.3989, 0.7693, 0.8229], ["C", "2a", 0.4113, 0.6438, 0.5774], ["C", "2a", 0.4136, 0.2892, 0.1065], ["C", "2a", 0.4276, 0.6545, 0.1184], ["C", "2a", 0.4907, 0.7758, 0.7292], ["H", "2a", 0.0373, 0.8934, 0.5172], ["H", "2a", 0.0504, 0.6168, 0.745], ["H", "2a", 0.1143, 0.7699, 0.1676], ["H", "2a", 0.1568, 0.0433, 0.9927], ["H", "2a", 0.1829, 0.9447, 0.3691], ["H", "2a", 0.1362, 0.4461, 0.2361], ["H", "2a", 0.1822, 0.3619, 0.9644], ["H", "2a", 0.1857, 0.6262, 0.976], ["H", "2a", 0.1498, 0.6332, 0.3159], ["H", "2a", 0.2392, 0.0314, 0.6297], ["H", "2a", 0.2606, 0.8755, 0.8301], ["H", "2a", 0.2713, 0.1609, 0.7303], ["H", "2a", 0.344, 0.5239, 0.4481], ["H", "2a", 0.33, 0.6216, 0.8338], ["H", "2a", 0.3649, 0.8527, 0.223], ["H", "2a", 0.3488, 0.1914, 0.2681], ["H", "2a", 0.4249, 0.7697, 0.0681], ["H", "2a", 0.429, 0.2336, 0.6396], ["H", "2a", 0.3949, 0.1351, 0.8589], ["H", "2a", 0.4222, 0.201, 0.4377], ["O", "2a", 0.0485, 0.9796, 0.9503], ["O", "2a", 0.3227, 0.1349, 0.0773], ["N", "2a", 0.3489, 0.4705, 0.0767], ["N", "2a", 0.4496, 0.4708, 0.3037]], "relaxed_in": "r²SCAN+rVV10", "starting_structure": "a measured one from the Crystallography Open Database"}, "values": {"sites": {"C1": {"Vzz_1e21_V_per_m2": 2.94, "asymmetry": 0.18}, "C2": {"Vzz_1e21_V_per_m2": 3.07, "asymmetry": 0.1}, "C3": {"Vzz_1e21_V_per_m2": 2.7, "asymmetry": 0.18}, "C4": {"Vzz_1e21_V_per_m2": -3.59, "asymmetry": 0.74}, "C5": {"Vzz_1e21_V_per_m2": 2.25, "asymmetry": 0.33}, "C6": {"Vzz_1e21_V_per_m2": 3.27, "asymmetry": 0.02}, "C7": {"Vzz_1e21_V_per_m2": 0.59, "asymmetry": 0.59}, "C8": {"Vzz_1e21_V_per_m2": 2.67, "asymmetry": 0.45}, "C9": {"Vzz_1e21_V_per_m2": 2.23, "asymmetry": 0.25}, "C10": {"Vzz_1e21_V_per_m2": -0.91, "asymmetry": 0.94}, "C11": {"Vzz_1e21_V_per_m2": 2.99, "asymmetry": 0.12}, "C12": {"Vzz_1e21_V_per_m2": 3.56, "asymmetry": 0.52}, "C13": {"Vzz_1e21_V_per_m2": 3.23, "asymmetry": 0.33}, "C14": {"Vzz_1e21_V_per_m2": 1.68, "asymmetry": 0.81}, "H1": {"Vzz_1e21_V_per_m2": 2.88, "asymmetry": 0.05, "isotope": "2H", "quadrupole_coupling_size_MHz": 0.199, "highest_NQR_line_MHz": 0.152}, "H2": {"Vzz_1e21_V_per_m2": 2.87, "asymmetry": 0.07, "isotope": "2H", "quadrupole_coupling_size_MHz": 0.198, "highest_NQR_line_MHz": 0.152}, "H3": {"Vzz_1e21_V_per_m2": 2.74, "asymmetry": 0.04, "isotope": "2H", "quadrupole_coupling_size_MHz": 0.19, "highest_NQR_line_MHz": 0.144}, "H4": {"Vzz_1e21_V_per_m2": 3.22, "asymmetry": 0.17, "isotope": "2H", "quadrupole_coupling_size_MHz": 0.223, "highest_NQR_line_MHz": 0.176}, "H5": {"Vzz_1e21_V_per_m2": 2.89, "asymmetry": 0.06, "isotope": "2H", "quadrupole_coupling_size_MHz": 0.2, "highest_NQR_line_MHz": 0.153}, "H6": {"Vzz_1e21_V_per_m2": 2.71, "asymmetry": 0.07, "isotope": "2H", "quadrupole_coupling_size_MHz": 0.187, "highest_NQR_line_MHz": 0.144}, "H7": {"Vzz_1e21_V_per_m2": 2.64, "asymmetry": 0.06, "isotope": "2H", "quadrupole_coupling_size_MHz": 0.182, "highest_NQR_line_MHz": 0.139}, "H8": {"Vzz_1e21_V_per_m2": 2.57, "asymmetry": 0.05, "isotope": "2H", "quadrupole_coupling_size_MHz": 0.177, "highest_NQR_line_MHz": 0.135}, "H9": {"Vzz_1e21_V_per_m2": 2.64, "asymmetry": 0.05, "isotope": "2H", "quadrupole_coupling_size_MHz": 0.182, "highest_NQR_line_MHz": 0.139}, "H10": {"Vzz_1e21_V_per_m2": 2.78, "asymmetry": 0.06, "isotope": "2H", "quadrupole_coupling_size_MHz": 0.192, "highest_NQR_line_MHz": 0.147}, "H11": {"Vzz_1e21_V_per_m2": 2.72, "asymmetry": 0.04, "isotope": "2H", "quadrupole_coupling_size_MHz": 0.188, "highest_NQR_line_MHz": 0.143}, "H12": {"Vzz_1e21_V_per_m2": 2.65, "asymmetry": 0.06, "isotope": "2H", "quadrupole_coupling_size_MHz": 0.183, "highest_NQR_line_MHz": 0.14}, "H13": {"Vzz_1e21_V_per_m2": 2.72, "asymmetry": 0.05, "isotope": "2H", "quadrupole_coupling_size_MHz": 0.188, "highest_NQR_line_MHz": 0.143}, "H14": {"Vzz_1e21_V_per_m2": 2.76, "asymmetry": 0.04, "isotope": "2H", "quadrupole_coupling_size_MHz": 0.191, "highest_NQR_line_MHz": 0.145}, "H15": {"Vzz_1e21_V_per_m2": 2.75, "asymmetry": 0.03, "isotope": "2H", "quadrupole_coupling_size_MHz": 0.19, "highest_NQR_line_MHz": 0.144}, "H16": {"Vzz_1e21_V_per_m2": 2.61, "asymmetry": 0.02, "isotope": "2H", "quadrupole_coupling_size_MHz": 0.181, "highest_NQR_line_MHz": 0.136}, "H17": {"Vzz_1e21_V_per_m2": 2.69, "asymmetry": 0.06, "isotope": "2H", "quadrupole_coupling_size_MHz": 0.186, "highest_NQR_line_MHz": 0.142}, "H18": {"Vzz_1e21_V_per_m2": 2.73, "asymmetry": 0.06, "isotope": "2H", "quadrupole_coupling_size_MHz": 0.188, "highest_NQR_line_MHz": 0.144}, "H19": {"Vzz_1e21_V_per_m2": 2.74, "asymmetry": 0.07, "isotope": "2H", "quadrupole_coupling_size_MHz": 0.19, "highest_NQR_line_MHz": 0.145}, "H20": {"Vzz_1e21_V_per_m2": 2.87, "asymmetry": 0.05, "isotope": "2H", "quadrupole_coupling_size_MHz": 0.198, "highest_NQR_line_MHz": 0.151}, "O1": {"Vzz_1e21_V_per_m2": -16.4, "asymmetry": 0.94, "isotope": "17O", "quadrupole_coupling_size_MHz": 10.2, "highest_NQR_line_MHz": 2.72}, "O2": {"Vzz_1e21_V_per_m2": -14.5, "asymmetry": 0.42, "isotope": "17O", "quadrupole_coupling_size_MHz": 8.99, "highest_NQR_line_MHz": 2.61}, "N1": {"Vzz_1e21_V_per_m2": -8.17, "asymmetry": 0.02, "Vzz_axis": "at 87° to its shortest bond (to C)", "isotope": "14N", "quadrupole_coupling_size_MHz": 4.04, "highest_NQR_line_MHz": 3.05}, "N2": {"Vzz_1e21_V_per_m2": -13.1, "asymmetry": 0.04, "Vzz_axis": "at 79° to its shortest bond (to C)", "isotope": "14N", "quadrupole_coupling_size_MHz": 6.47, "highest_NQR_line_MHz": 4.93}}}, "ground_state": {"method": "r²SCAN+rVV10", "program": "dft", "energy_above_hull_meV_per_atom": 153, "magnetic_order": "none"}, "notes_on_the_results": {"notes": ["By Löwdin's projections, N1's p orbital along the axis of Vzz holds 1.57 electrons, and the two across it 1.18 each on average; N2's p orbital along the axis of Vzz holds 1.73 electrons, and the two across it 1.13 each on average. These counts move charge from anions to cations, so they compare only between sites with like neighbours, and to about 0.03 electron. In our tests such counts followed large changes of a gradient, but not always those of about 10%.", "Where the asymmetry is near 1, Vzz's sign and axis say little.", "The remaining notes are on the crystal's structure and ground state.", "Its volume ends 5% smaller than in the measured structure from which it began. The calculation leaves out thermal and zero-point expansion."]}, "run_times": {"this_property": ["r²SCAN+rVV10 single point with electric field gradients (76 atoms, 72 k-points): 44 s on 16 vCPUs (Intel Xeon).", "r²SCAN+rVV10 single point (76 atoms, 72 k-points): 99 s on 16 vCPUs (Intel Xeon).", "Together these used 38 vCPU-minutes."]}}